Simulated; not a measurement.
{"formula": "Cs2NaInBi2", "space_group": "Ibam", "property": "electric field gradients and quadrupole couplings", "method": {"name": "r²SCAN+rVV10", "program": "dft", "known_error": "In our tests on 74 crystals, 83 quadrupole couplings of various elements lay typically 10% from the measured ones, and within 25% four times in five, though small ones can be far off."}, "notes": ["The gradients are for atoms at rest. Vzz is the tensor's principal value of largest size. A coupling is the size of eQVzz/h, for the isotope's tabulated quadrupole moment Q (Stone, IAEA, INDC(NDS)-0833, 2021, and for Bi arXiv:2503.19488). The gradients are calculated with harder PAW data than usual, which can change the gradients at elements other than Bi by about a tenth.", "Spin–orbit coupling is left out, which can move the gradients at and beside In and Bi. In our tests it moved some heavy elements' by next to nothing, and Bi's in Bi₂Se₃ by over half.", "The remaining notes are on the crystal's structure and ground state.", "The ground state's two gaps alone don't show whether spin–orbit coupling has inverted the bands.", "Without spin–orbit coupling, the gap in r²SCAN+rVV10 of a compound of Pb, Bi or Po can be far wider than the real one, as it is in PbTe and Bi₂Te₃.", "With spin–orbit coupling a gap in r²SCAN+rVV10 is usually too narrow, unless the bands are inverted, so it needn't be nearer the real one than the gap without."], "structure": {"cell": {"a": 7.504, "b": 17.389, "c": 7.456}, "sites": [["Cs", "8j", 0.2362, 0.17, 0], ["Na", "4a", 0, 0, 0.25], ["In", "4b", 0.5, 0, 0.25], ["Bi", "8j", 0.2207, 0.4041, 0]], "relaxed_in": "r²SCAN+rVV10", "starting_structure": "a calculated one from the Alexandria database"}, "values": {"sites": {"Cs": {"Vzz_1e21_V_per_m2": -3.58, "asymmetry": 0.1, "isotope": "133Cs", "quadrupole_coupling_size_MHz": 0.297, "highest_NQR_line_MHz": 0.064}, "Na": {"Vzz_1e21_V_per_m2": 0.69, "asymmetry": 0.23, "isotope": "23Na", "quadrupole_coupling_size_MHz": 1.73, "highest_NQR_line_MHz": 0.872}, "In": {"Vzz_1e21_V_per_m2": 2.24, "asymmetry": 0.01, "isotope": "115In", "quadrupole_coupling_size_MHz": 41.8, "highest_NQR_line_MHz": 6.97}, "Bi": {"Vzz_1e21_V_per_m2": -51.8, "asymmetry": 0.01, "Vzz_axis": "at 87° to its shortest bond (to In)", "isotope": "209Bi", "quadrupole_coupling_size_MHz": 529, "highest_NQR_line_MHz": 88.1}}}, "ground_state": {"method": "r²SCAN+rVV10", "program": "dft", "energy_above_hull_meV_per_atom": 0, "magnetic_order": "none"}, "notes_on_the_results": {"notes": ["Among the atoms of Bi, Vzz lies along 2 different directions.", "By Löwdin's projections, Bi's p orbital along the axis of Vzz holds 1.48 electrons, and the two across it 1.17 each on average. These counts move charge from anions to cations, so they compare only between sites with like neighbours, and to about 0.03 electron. In our tests such counts followed large changes of a gradient, but not always those of about 10%."]}, "run_times": {"this_property": ["r²SCAN+rVV10 single point with electric field gradients (12 atoms, 75 k-points, 800 eV cutoff): 76 s on 4 vCPUs (AMD EPYC).", "r²SCAN+rVV10 single point (12 atoms, 75 k-points): 31 s on 4 vCPUs (AMD EPYC).", "Together these used 7.1 vCPU-minutes."]}}